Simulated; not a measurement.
{"formula": "La4SbP2Se", "space_group": "P2/m", "property": "plasma frequency and Fermi velocity", "method": {"name": "r²SCAN+rVV10", "program": "The DFT code and BoltzTraP2 26.3.1", "known_error": "In our tests on 28 metals, its plasma frequencies missed the measured ones by 13% in the median and were mostly too high, most of all in the magnets Fe and FeSn, at 1.7 and 2.6 times the measured."}, "notes": ["BoltzTraP2 interpolated the bands from 666 irreducible k-points. The sums over the Fermi surface are at 300 K, without spin–orbit coupling. The plasma frequency is Drude's, unscreened. All electrons are taken to have one mean free path λ, which isn't calculated. Correlations that make electrons heavier are left out."], "structure": {"cell": {"a": 7.533, "b": 4.355, "c": 7.615, "beta": 109.3}, "sites": [["La", "2m", 0.247, 0, 0.7325], ["La", "2n", 0.2595, 0.5, 0.2683], ["Sb", "1a", 0, 0, 0], ["P", "1f", 0, 0.5, 0.5], ["P", "1g", 0.5, 0, 0.5], ["Se", "1e", 0.5, 0.5, 0]], "relaxed_in": "r²SCAN+rVV10", "starting_structure": "a calculated one from the Alexandria database"}, "values": {"plasma_frequency_eV": 3.2, "rms_fermi_velocity_1e5_m_per_s": 6.44, "resistivity_times_mean_free_path_1e-16_ohm_m2": 31.0, "lowest_plasma_frequency_eV": 3.12, "highest_plasma_frequency_eV": 3.25, "resistivity_times_mean_free_path_along_best_axis_1e-16_ohm_m2": 30.4, "resistivity_times_mean_free_path_along_worst_axis_1e-16_ohm_m2": 31.9}, "ground_state": {"method": "r²SCAN+rVV10", "program": "dft", "energy_above_hull_meV_per_atom": 21, "magnetic_order": "none"}, "notes_on_the_results": {"notes": ["The plasma frequency is 3.25 eV at 3° from a, 3.23 along b and 3.12 at 3° from the normal to the ab plane, with a root mean square of 3.20. On their own k-mesh, these sums have 0.28 states per eV and atom at the Fermi level.", "The resistivity times λ is 30.4 × 10⁻¹⁶ Ω m² normal to the bc plane, 30.6 along b and 31.9 along c, with a harmonic mean of 31.0."]}, "run_times": {"this_property": ["r²SCAN+rVV10 single point with band energies, 5 runs (8 atoms, 200 k-points): from 12 s (bands at 320 k-points) to 34 s (bands at 100 k-points) on 16 vCPUs (AMD EPYC), summing to 97 s.", "BoltzTraP2, band interpolation and Boltzmann transport, 3 runs (8 atoms, 2 bands): from 2 s (250 irreducible k-points) to 3 s (666 irreducible k-points) on 4 vCPUs (AMD EPYC), summing to 8 s.", "Together these used 26 vCPU-minutes."]}}